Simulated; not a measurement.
{"formula": "LaZn7", "space_group": "Immm", "property": "optical response and colour of a metal", "method": {"name": "r²SCAN", "program": "dft", "known_error": "In our tests on 21 metals, its reflectance near 633 nm missed the measured one by 4 percentage points in the median, but by 19 to 28 in copper, TiN and AuAl₂, and in an earlier test by 38 in VN."}, "notes": ["The spectrum is that of independent particles, without local fields or spin–orbit coupling. The free electrons' damping isn't calculated, but taken as 0.1 eV. The transitions between bands are smeared by 0.1 eV, and their lifetimes, which would smooth peaks and dips, are left out.", "A reflectance is a flat surface's at normal incidence, and the colour is that of its mirror reflection in daylight. They and ε are means over polarisations. The film is free-standing and has that mean ε, and the sunlight is AM1.5G. The sphere is far smaller than the wavelength, and a value for a range is a mean over photon energy. The dip is the lowest clear local minimum from 390 to 750 nm, and its place is only rough.", "r²SCAN misplaces the f levels of La, so the transitions from or to them are unreliable.", "The lowest plasmon is taken as the first energy at which ε₁ rises through zero with an ε₂ under 2, or under 5 if that zero is sharp. The strongest peak of energy loss can lie far higher. Over 8 eV ε₁ often grazes zero, so the plasmon can be many eV wide, and another zero could have counted. Its energy hasn't been tested against measurement."], "structure": {"cell": {"a": 4.099, "b": 7.033, "c": 9.73}, "sites": [["La", "2a", 0, 0, 0], ["Zn", "2d", 0.5, 0, 0.5], ["Zn", "4j", 0.5, 0, 0.2502], ["Zn", "8l", 0, 0.1824, 0.3608]], "relaxed_in": "r²SCAN", "starting_structure": "a calculated one from the Alexandria database"}, "values": {"unscreened_plasma_energy_of_free_electrons_eV": 5.59, "least_unscreened_plasma_energy_over_polarisations_eV": 5.01, "polarisation_of_plasmon_and_onset": "along a", "lowest_plasmon_eV": 12.34, "interband_onset_eV": null, "reflectance_percent": {"450 nm": 59, "550 nm": 62, "633 nm": 62, "650 nm": 63}, "permittivity_at_633_nm": {"ε1": -7.4, "ε2": 21}, "dip_in_reflectance": {"wavelength_nm": 400, "reflectance_percent": 52}, "interband_ε2": {"0.5 eV": 65, "0.75 eV": 66, "1 eV": 43, "1.25 eV": 29, "1.5 eV": 26, "2 eV": 20, "3 eV": 12, "5 eV": 7.4}, "plasmonic_quality_−ε1/ε2_at_633_nm": 0.36, "colour_CIELAB": {"L*": 83, "a*": -2, "b*": 3, "C*": 4}, "sunlight_absorbed_by_an_opaque_piece_percent": 32, "daylight_through_a_10_nm_film_percent": 21, "width_of_hyperbolic_range_eV": 0.0, "absorption_of_a_small_sphere_in_water_um2_per_um3": {"400 to 700 nm": 16, "700 to 1350 nm": 4.2}, "mean_interband_ε2_from_800_to_2500_nm": 45}, "ground_state": {"method": "r²SCAN", "program": "dft", "energy_above_hull_meV_per_atom": 46, "magnetic_order": "none"}, "notes_on_the_results": {"notes": ["The free electrons' plasma energy is 5.59 eV (5.9 along a, 5.0 along b and 5.8 along c). The plasmon is given for light polarised along a, where the crystal conducts best. With the transitions between bands, the lowest plasmon lies at 12.34 eV, where that polarisation's ε₁ rises through zero and ε₂, with the free electrons' part, is 0.61.", "For light polarised along a, the ε₂ of the transitions between bands is already over 1 at 0.3 eV, the lowest energy that is looked at, so no onset is given. A clear window, in which it stays under 1 just above the plasmon, is looked for only where the plasmon lies under 5 eV.", "At 633 nm, depending on the polarisation, it reflects 65% along a, 58% along b and 64% along c, a contrast of 7 points.", "The absorption of a small sphere of it in water has no strong, clear peak between 0.5 and 5 eV, but rises to 62 μm² per μm³ by 5 eV. The sphere's plasmon needs ε₁ near −3.5 and a small ε₂."]}, "run_times": {"this_property": ["r²SCAN single point with independent-particle optics (8 atoms, 432 k-points, 216-point k-mesh for the optics, 103 bands, k·p interpolation between the k-points): 77 s on 4 vCPUs (AMD EPYC)."]}}